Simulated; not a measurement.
{"material": "amorphous SiO₂/largely crystalline HfO₂ with an oxide layer of 75% Pb and 25% Cs", "family": "dipole layers between amorphous silica and largely crystalline hafnia", "design": {"dopant": "Cs", "codopant": "Pb", "share": 75}, "added_cations_1e14_per_cm2": {"Cs": 1.81, "Pb": 5.44}, "method": "Learned potentials made this structure. NEP89 quenched the two films, and PET-MAD relaxed them, and then, with every mass set to 25 u, melted the middle of the stack at 5000 K, held it at 3200 K for 4.5 ps, cooled it to 1400 K in 9 ps and then to 100 K, and relaxed it. r²SCAN at 500 eV (PAW, Γ point, dipole correction) then relaxed it for up to 12 steps, towards 0.12 eV/Å. Atoms tagged 0 stayed where the potentials put them, and those tagged 2 moved as one body. The undoped stacks' and crystalline oxides' values were calculated beforehand in the DFT code, with the same PAW files. A threshold shift is the vacuum step of a blank, which is the same stack with a layer of HfO₂, less this stack's.", "check_against_measurements": "This method missed its check: for six elements, differences between mean shifts were 0.32 V off, where 0.25 was allowed and predicting no change gives 0.44. That supports a large change's direction, and not its size. The other quantities are unchecked. No measured shift was compared for Cs. No measured shift was compared for Pb.", "limits": "There is no silicon channel, gate metal or fixed charge, and the layer was put at the interface by hand. The potentials have no explicit long-range electrostatics. PET-MAD's energies favour large dipoles more than r²SCAN's do, so it probably exaggerates differences between layers. The slab's free faces can set its gap. The melt's height is fixed by an assumed volume for each oxide, which the added thickness mostly repeats.", "note": "This is one small glass. Its step scatters from glass to glass by 0.6 to 1.2 V, depending on the layer, so only the mean of many is a prediction. A state's shares are as the DFT code divides it among the atoms, and another division would give other shares.", "zero_of_the_shifts": "The blank only adds HfO₂ to HfO₂, which should shift nothing, yet its vacuum step lies 0.26 ± 0.05 V from that of the stack with no layer, for an unknown cause. So the zero of these shifts is unsure by about that much, and those from the blank were mostly more negative than the measured ones.", "threshold_shift_of_all_cells_V": {"mean": -1.32, "standard_error": 0.08, "cells": 127, "mean_from_the_stack_with_no_layer": -1.052}, "r2SCAN": {"vacuum_step_hafnia_less_silica_eV": 0.739, "slab_gap_eV": 2.837, "highest_filled_state_shares": {"O": 0.83, "Si": 0.0, "Hf": 0.05, "Pb": 0.12, "Cs": 0.0}, "lowest_empty_state_shares": {"O": 0.43, "Si": 0.03, "Hf": 0.02, "Pb": 0.5, "Cs": 0.02}, "threshold_shift_V": -2.332, "largest_force_left_eV_per_angstrom": 0.109, "dopants": {"Cs": {"effective_coordination_number": 4.18, "oxygen_bond_angstrom": 3.087, "share_of_its_oxygens_on_Si": 0.22, "share_of_its_oxygens_on_Hf": 0.78}, "Pb": {"effective_coordination_number": 3.47, "oxygen_bond_angstrom": 2.301, "share_of_its_oxygens_on_Si": 0.1, "share_of_its_oxygens_on_Hf": 0.9}}, "Si_O_Si_bridges": 47, "oxygens_on_one_Si": 2, "O_O_bonds": 0}, "structure_from_the_learned_potentials": {"cell_angstrom": [10.5, 10.5, 30.0], "elements": "O O O Si O O Si O O Si Si Si O O Si Si O Si O Si O Si Si Si O O Si O Si O O O Si Si O O Si O O Si O O Si O O O O O O O O O O Si O Si Si O O Si O O O O O O O O Si O O O O O O O Hf Hf Hf Hf Hf Hf O Hf O Hf O O O O Hf O Hf O O O Hf O O Hf O O O O O O Hf Hf O O O O Hf Hf O O O O O O O O O O Hf O O O O O Hf Hf Hf Hf O Hf O Hf O O O O O Hf O Pb O Cs Pb Pb Pb O O Pb O O O Cs Pb", "tags": "100100001000001110111101111100100010100001000010111100110001100001110101211222212111111212221122221122111111212121212111212221212211222212121221111111111111111", "positions_angstrom": [[1.376, 10.29, 12.764], [1.394, 6.51, 7.507], [8.62, 4.161, 5.25], [0.362, 6.65, 11.134], [8.257, 10.079, 8.79], [5.277, 7.773, 5.722], [3.845, 8.242, 6.29], [9.301, 0.424, 6.688], [5.056, 8.373, 10.224], [4.896, 7.31, 9.0], [1.675, 0.043, 8.875], [8.517, 4.153, 8.378], [9.757, 8.275, 7.421], [2.667, 0.768, 7.838], [8.403, 10.024, 10.433], [7.018, 2.306, 11.134], [5.654, 2.376, 12.06], [6.628, 7.547, 6.576], [4.218, 5.974, 9.674], [2.656, 0.167, 11.887], [4.032, 2.198, 9.983], [7.445, 7.649, 12.381], [4.367, 3.67, 6.292], [4.698, 8.298, 11.797], [9.954, 10.117, 10.938], [9.811, 5.543, 11.719], [8.318, 5.034, 11.282], [0.395, 7.949, 12.124], [2.022, 5.938, 6.125], [6.277, 7.185, 8.142], [7.916, 8.62, 11.126], [3.202, 4.806, 6.158], [3.911, 0.792, 6.828], [8.727, 9.536, 7.339], [6.519, 2.644, 9.62], [3.847, 7.892, 7.894], [10.456, 9.542, 12.392], [3.892, 2.138, 5.87], [4.679, 3.568, 7.882], [0.535, 7.675, 8.228], [0.061, 2.708, 6.419], [7.987, 3.484, 11.72], [7.195, 4.681, 5.92], [7.486, 8.92, 6.508], [1.434, 8.998, 8.472], [0.747, 5.16, 5.408], [8.294, 7.45, 13.692], [3.81, 9.864, 6.047], [10.487, 7.111, 9.646], [7.616, 0.807, 11.099], [5.979, 8.313, 12.76], [3.146, 1.662, 12.337], [7.202, 4.192, 7.458], [10.064, 4.243, 6.069], [7.218, 6.131, 11.752], [3.422, 5.714, 11.07], [5.148, 2.332, 8.81], [7.341, 6.294, 5.859], [0.371, 0.977, 8.674], [4.14, 2.661, 11.518], [2.313, 0.066, 10.343], [2.702, 7.331, 5.535], [9.688, 4.899, 7.521], [8.979, 2.593, 8.494], [5.714, 4.137, 5.442], [1.818, 5.909, 11.073], [3.742, 4.232, 11.662], [8.285, 5.003, 9.689], [9.943, 1.676, 7.543], [3.946, 6.88, 12.089], [5.21, 1.019, 7.824], [3.822, 9.583, 12.266], [9.96, 0.911, 24.75], [1.028, 9.263, 18.982], [0.815, 1.466, 17.698], [1.211, 3.304, 22.734], [2.963, 4.722, 23.216], [1.211, 2.059, 24.322], [8.217, 7.304, 24.325], [2.824, 5.954, 18.269], [6.463, 4.723, 23.215], [8.163, 5.594, 20.381], [5.736, 10.06, 18.608], [8.116, 8.971, 20.565], [4.064, 9.114, 15.974], [2.876, 2.232, 18.039], [6.359, 9.773, 21.127], [8.222, 8.553, 22.743], [6.465, 4.714, 21.12], [1.212, 5.832, 22.935], [9.964, 9.968, 23.228], [1.214, 8.554, 22.742], [1.189, 3.668, 20.605], [1.653, 7.132, 17.171], [9.967, 8.6, 24.705], [2.962, 8.602, 24.698], [8.212, 2.057, 24.32], [2.96, 3.354, 24.69], [0.213, 2.015, 20.348], [4.74, 3.583, 20.429], [9.961, 3.353, 24.696], [4.712, 0.584, 22.931], [10.034, 9.814, 21.095], [2.094, 6.74, 20.018], [5.821, 1.829, 20.348], [4.759, 3.072, 18.288], [4.432, 0.295, 20.142], [2.368, 9.052, 17.4], [4.714, 5.836, 22.927], [1.871, 4.077, 18.625], [6.46, 3.353, 24.686], [3.209, 2.075, 20.17], [2.96, 9.97, 23.224], [5.912, 5.021, 17.578], [2.967, 6.159, 24.744], [3.002, 4.471, 21.171], [8.214, 0.58, 22.936], [10.007, 4.707, 20.995], [6.739, 9.667, 15.826], [1.339, 9.73, 15.868], [2.962, 0.914, 24.746], [9.604, 7.319, 20.415], [1.21, 0.582, 22.937], [4.71, 3.31, 22.732], [6.462, 9.971, 23.224], [7.7, 4.783, 18.657], [6.464, 6.16, 24.743], [8.565, 10.314, 19.024], [8.218, 3.304, 22.734], [8.215, 5.833, 22.932], [10.44, 0.454, 19.266], [5.586, 8.602, 17.229], [4.711, 2.06, 24.316], [4.715, 7.306, 24.322], [9.963, 6.158, 24.748], [9.964, 4.719, 23.22], [4.653, 5.366, 19.243], [1.214, 7.305, 24.326], [6.329, 3.841, 16.05], [6.465, 8.602, 24.696], [3.038, 9.701, 21.081], [4.713, 8.558, 22.74], [6.46, 0.913, 24.744], [0.924, 8.136, 20.682], [6.479, 6.862, 17.031], [8.817, 8.752, 15.376], [7.113, 7.307, 20.045], [9.553, 4.86, 16.497], [4.763, 7.351, 20.673], [5.083, 0.12, 14.747], [0.974, 1.269, 15.413], [3.274, 0.252, 18.345], [9.494, 9.906, 13.592], [4.405, 3.832, 15.029], [3.136, 2.121, 16.016], [3.945, 5.298, 16.639], [3.948, 7.853, 18.251], [2.182, 7.112, 14.427], [6.918, 1.517, 18.391]]}, "structure_after_r2SCAN": {"cell_angstrom": [10.5, 10.5, 30.0], "elements": "O O O Si O O Si O O Si Si Si O O Si Si O Si O Si O Si Si Si O O Si O Si O O O Si Si O O Si O O Si O O Si O O O O O O O O O O Si O Si Si O O Si O O O O O O O O Si O O O O O O O Hf Hf Hf Hf Hf Hf O Hf O Hf O O O O Hf O Hf O O O Hf O O Hf O O O O O O Hf Hf O O O O Hf Hf O O O O O O O O O O Hf O O O O O Hf Hf Hf Hf O Hf O Hf O O O O O Hf O Pb O Cs Pb Pb Pb O O Pb O O O Cs Pb", "tags": "100100001000001110111101111100100010100001000010111100110001100001110101211222212111111212221122221122111111212121212111212221212211222212121221111111111111111", "positions_angstrom": [[1.406, 10.258, 12.756], [1.394, 6.51, 7.507], [8.62, 4.161, 5.25], [0.39, 6.614, 11.128], [8.257, 10.079, 8.79], [5.277, 7.773, 5.722], [3.845, 8.242, 6.29], [9.301, 0.424, 6.688], [5.059, 8.374, 10.213], [4.896, 7.31, 9.0], [1.675, 0.043, 8.875], [8.517, 4.153, 8.378], [9.757, 8.275, 7.421], [2.667, 0.768, 7.838], [8.419, 9.986, 10.444], [7.035, 2.278, 11.121], [5.676, 2.346, 12.039], [6.628, 7.547, 6.576], [4.227, 5.969, 9.666], [2.674, 0.172, 11.886], [4.038, 2.224, 9.983], [7.438, 7.61, 12.365], [4.367, 3.67, 6.292], [4.696, 8.308, 11.791], [9.97, 10.04, 10.947], [9.813, 5.523, 11.688], [8.319, 5.018, 11.273], [0.47, 7.893, 12.132], [2.022, 5.938, 6.125], [6.277, 7.185, 8.142], [7.897, 8.585, 11.101], [3.202, 4.806, 6.158], [3.911, 0.792, 6.828], [8.727, 9.536, 7.339], [6.534, 2.614, 9.601], [3.847, 7.892, 7.894], [10.502, 9.479, 12.408], [3.892, 2.138, 5.87], [4.679, 3.568, 7.882], [0.535, 7.675, 8.228], [0.061, 2.708, 6.419], [8.01, 3.461, 11.689], [7.195, 4.681, 5.92], [7.486, 8.92, 6.508], [1.434, 8.998, 8.472], [0.747, 5.16, 5.408], [8.3, 7.384, 13.654], [3.81, 9.864, 6.047], [10.503, 7.104, 9.643], [7.652, 0.787, 11.094], [5.976, 8.265, 12.752], [3.145, 1.673, 12.326], [7.202, 4.192, 7.458], [10.064, 4.243, 6.069], [7.2, 6.098, 11.723], [3.43, 5.704, 11.066], [5.148, 2.332, 8.81], [7.341, 6.294, 5.859], [0.371, 0.977, 8.674], [4.16, 2.664, 11.532], [2.317, 0.076, 10.335], [2.702, 7.331, 5.535], [9.688, 4.899, 7.521], [8.979, 2.593, 8.494], [5.714, 4.137, 5.442], [1.821, 5.836, 11.023], [3.792, 4.243, 11.681], [8.274, 5.005, 9.675], [9.943, 1.676, 7.543], [3.891, 6.916, 12.058], [5.21, 1.019, 7.824], [3.866, 9.617, 12.231], [10.38, 0.659, 24.991], [1.452, 9.006, 19.222], [1.288, 1.176, 17.942], [1.631, 3.053, 22.975], [3.383, 4.47, 23.456], [1.631, 1.807, 24.563], [8.636, 7.052, 24.566], [3.246, 5.678, 18.514], [6.883, 4.471, 23.456], [8.578, 5.349, 20.632], [6.191, 9.791, 18.839], [8.536, 8.718, 20.81], [4.431, 8.831, 16.202], [3.344, 1.943, 18.316], [6.778, 9.526, 21.357], [8.642, 8.301, 22.984], [6.876, 4.477, 21.358], [1.632, 5.58, 23.176], [10.383, 9.716, 23.469], [1.634, 8.302, 22.983], [1.608, 3.44, 20.854], [2.082, 6.858, 17.394], [10.386, 8.348, 24.946], [3.382, 8.35, 24.939], [8.632, 1.805, 24.561], [3.38, 3.102, 24.931], [0.678, 1.777, 20.55], [5.184, 3.335, 20.69], [10.381, 3.101, 24.936], [5.131, 0.332, 23.172], [10.471, 9.578, 21.328], [2.486, 6.464, 20.245], [6.263, 1.576, 20.59], [5.218, 2.807, 18.512], [4.894, 0.006, 20.406], [2.773, 8.779, 17.647], [5.134, 5.584, 23.168], [2.299, 3.796, 18.846], [6.88, 3.101, 24.927], [3.671, 1.799, 20.398], [3.38, 9.718, 23.465], [6.334, 4.76, 17.789], [3.387, 5.907, 24.984], [3.437, 4.211, 21.401], [8.634, 0.328, 23.177], [10.419, 4.461, 21.218], [7.046, 9.487, 16.033], [1.777, 9.456, 16.063], [3.382, 0.662, 24.987], [10.028, 7.076, 20.665], [1.63, 0.33, 23.178], [5.129, 3.058, 22.973], [6.882, 9.719, 23.465], [8.108, 4.552, 18.892], [6.884, 5.908, 24.984], [8.998, 10.047, 19.259], [8.638, 3.052, 22.975], [8.634, 5.581, 23.172], [10.859, 0.185, 19.526], [5.976, 8.351, 17.459], [5.13, 1.808, 24.557], [5.135, 7.054, 24.563], [10.383, 5.906, 24.989], [10.384, 4.468, 23.461], [5.08, 5.102, 19.452], [1.634, 7.053, 24.567], [6.723, 3.596, 16.234], [6.885, 8.35, 24.936], [3.462, 9.427, 21.309], [5.133, 8.306, 22.98], [6.88, 0.661, 24.985], [1.355, 7.883, 20.933], [6.873, 6.621, 17.236], [8.986, 8.538, 15.39], [7.529, 7.06, 20.295], [10.118, 4.529, 16.919], [5.183, 7.078, 20.93], [5.297, -0.055, 15.034], [1.438, 1.012, 15.699], [3.733, -0.038, 18.584], [9.541, 9.794, 13.616], [4.796, 3.597, 15.245], [3.644, 1.769, 16.253], [4.347, 5.03, 16.864], [4.359, 7.599, 18.486], [2.352, 6.931, 14.617], [7.342, 1.261, 18.64]]}, "run_times": ["melt and quench of 2 cells with the learned potential PET-MAD, 64 runs (159 atoms): 3,173 to 6,071 s each on 4 vCPUs (AMD EPYC).", "r²SCAN relaxation, 127 runs (159 atoms): 117 to 1,198 s each on 16 vCPUs (AMD EPYC, Intel Xeon).", "HSE06 single point, 4 runs (159 atoms): 474 to 796 s each on 16 vCPUs (AMD EPYC, Intel Xeon)."]}